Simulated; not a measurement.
{"formula": "MgPtIn5", "space_group": "P4/mmm", "property": "electric field gradients and quadrupole couplings", "method": {"name": "r²SCAN", "program": "dft", "known_error": "These runs use's own PAW data, which differ from the ground state's."}, "notes": ["The gradients are for atoms at rest. Vzz is the tensor's principal value of largest size. A coupling is the size of eQVzz/h, for the isotope's tabulated quadrupole moment Q (Stone, IAEA, INDC(NDS)-0833, 2021). A site's number counts its element's sites in the structure's order.", "Spin–orbit coupling is left out, which can move the gradients at and beside Pt and In. In our tests it moved some heavy elements' by next to nothing, and Bi's in Bi₂Se₃ by over half.", "We haven't compared a gradient at Pt with measurement, so the known error doesn't cover it."], "caution": "Some of these results are doubtful; see the notes after them.", "values": {"sites": {"Mg": {"Vzz_1e21_V_per_m2": 0.72, "asymmetry": 0.0, "isotope": "25Mg", "quadrupole_coupling_size_MHz": 3.46, "highest_NQR_line_MHz": 1.04}, "Pt": {"Vzz_1e21_V_per_m2": 4.38, "asymmetry": 0.0, "Vzz_axis": "along c"}, "In1": {"Vzz_1e21_V_per_m2": null}, "In2": {"Vzz_1e21_V_per_m2": 14.0, "asymmetry": 0.56, "isotope": "115In", "quadrupole_coupling_size_MHz": 262, "highest_NQR_line_MHz": 42.5}}}, "structure": {"cell": {"a": 4.622, "c": 7.609}, "sites": [["Mg", "1a", 0, 0, 0], ["Pt", "1b", 0, 0, 0.5], ["In", "1c", 0.5, 0.5, 0], ["In", "4i", 0, 0.5, 0.2926]], "relaxed_in": "r²SCAN", "starting_structure": "a calculated one from the Alexandria database"}, "ground_state": {"method": "r²SCAN", "program": "dft", "energy_above_hull_meV_per_atom": 82, "magnetic_order": "none"}, "notes_on_the_results": {"notes": ["In 10²¹ V/m², Vzz comes out as −0.01 (asymmetry 0.00) at In1. That isn't given as a value, since it changes much with the k-points.", "By Löwdin's projections in the DFT code, Pt's d orbitals hold 9.10 electrons, and dxy + dx²−y² − (dxz + dyz)/2 − dz² is −0.04, with z along the axis of Vzz. These counts move charge from anions to cations, so they compare only between sites with like neighbours, and to about 0.03 electron. A positive imbalance makes Vzz more positive, but uneven p orbitals, which aren't counted, often outweigh it.", "The gradient at Pt is what is left of large parts that cancel.", "At Mg and In2, a coarser mesh of k-points may change the gradient by up to a quarter, or by 0.04 × 10²¹ V/m² where it is small."]}, "run_times": {"this_property": ["r²SCAN single point with electric field gradients (7 atoms, 2,366 k-points): 60 s on 4 vCPUs (Intel Xeon).", "r²SCAN single point with electric field gradients on a coarser k-mesh as a check (7 atoms, 1,210 k-points): 22 s on 4 vCPUs (Intel Xeon).", "r²SCAN single point (7 atoms, 576 k-points): 31 s on 4 vCPUs (Intel Xeon).", "Together these used 7.5 vCPU-minutes."]}}